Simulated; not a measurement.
{"material": "amorphous Ge₃₂As₇Se₆₁", "nominal_atomic_percent": {"As": 7.0, "Ge": 32.0, "Se": 61.0}, "how_its_cells_were_made": "A learned potential (a NEP) cooled 6 melts of about 100 atoms (starting temperature 1200 K) at 0.7 K/ps, under 0.3 GPa, and another, PET-MAD, annealed them. VASP, in r²SCAN+rVV10 without spin, then relaxed each glass's atoms and volume at 0 K. The melts were cooled under a load, which was chosen to bring six trial glasses near their measured densities. So fast a quench leaves more disorder than a real glass has, and the composition may really crystallise or unmix.", "cell": "Number 2 of 6. One cell's values scatter about the glass's.", "atoms_in_the_cell": {"As": 8, "Ge": 32, "Se": 61}, "structure": {"method": "A learned potential's quench, last relaxed in r²SCAN+rVV10 by our DFT code.", "cubic_cell_side_angstrom": 14.353, "positions_angstrom": {"As": [[2.88, 13.3, 2.93], [2.9, 7.77, 8.5], [2.44, 2.04, 6.77], [6.98, 9.47, 3.44], [13.55, 12.78, 9.14], [13.01, 1.82, 1.3], [3.23, 9.74, 10.01], [7.44, 3.2, 6.56]], "Ge": [[12.02, 0.48, 4.45], [1.08, 3.86, 11.35], [10.28, 13.52, 13.38], [2.49, 12.41, 7.8], [13.36, 13.49, 6.79], [12.2, 6.47, 5.78], [0.86, 7.56, 3.8], [11.08, 5.96, 13.36], [5.85, 7.7, 0.68], [6.47, 8.54, 5.7], [4.33, 2.86, 4.4], [4.44, 13.42, 0.96], [6.43, 5.55, 3.9], [1.09, 5.45, 0.66], [10.12, 5.63, 9.02], [13.44, 9.41, 10.3], [7.41, 5.3, 12.91], [12.06, 7.37, 1.79], [5.75, 7.93, 10.72], [5.49, 10.72, 0.41], [5.39, 13.77, 5.63], [10.02, 8.61, 5.15], [12.52, 10.54, 13.2], [8.28, 0.22, 7.89], [1.14, 6.54, 9.71], [10.77, 0.86, 1.37], [0.2, 10.95, 4.24], [2.69, 1.8, 13.8], [5.96, 9.99, 9.31], [13.64, 0.88, 13.46], [8.31, 11.98, 10.28], [8.0, 3.19, 10.02]], "Se": [[3.93, 11.92, 13.5], [4.98, 6.73, 5.32], [12.01, 8.79, 6.39], [9.48, 1.96, 6.81], [13.9, 8.75, 2.16], [10.09, 1.54, 3.56], [9.17, 10.34, 3.81], [11.53, 12.73, 5.45], [4.32, 12.02, 4.46], [7.55, 7.23, 2.45], [3.09, 2.69, 11.66], [7.65, 4.92, 8.37], [4.01, 0.17, 7.46], [2.37, 6.14, 2.7], [13.41, 2.9, 12.17], [8.37, 4.49, 4.74], [8.48, 9.97, 9.11], [4.09, 3.8, 6.59], [6.02, 1.18, 4.19], [8.46, 7.73, 6.68], [10.68, 6.69, 3.76], [0.94, 4.25, 9.01], [10.29, 3.44, 10.31], [7.15, 9.28, 13.87], [5.25, 5.76, 13.89], [2.13, 2.0, 4.39], [14.25, 10.62, 8.37], [1.39, 14.16, 13.58], [1.28, 6.11, 12.08], [4.69, 6.37, 9.21], [6.67, 1.35, 9.21], [0.32, 9.67, 12.28], [1.28, 13.9, 9.39], [14.22, 5.7, 4.93], [1.72, 9.18, 5.22], [6.57, 12.5, 1.53], [12.54, 5.19, 1.07], [1.9, 3.15, 1.21], [5.94, 12.22, 10.21], [11.36, 10.18, 11.03], [5.12, 4.13, 2.55], [3.88, 8.73, 12.01], [11.38, 4.69, 7.02], [12.4, 13.55, 12.24], [1.67, 11.44, 2.18], [13.05, 1.47, 6.38], [9.48, 1.38, 13.79], [6.66, 3.28, 11.94], [10.71, 12.83, 1.25], [9.06, 4.95, 0.19], [7.99, 6.96, 11.35], [13.25, 7.25, 9.33], [8.83, 11.84, 12.62], [13.73, 0.1, 2.8], [1.09, 12.95, 5.7], [5.16, 10.0, 6.98], [4.18, 9.05, 1.63], [4.9, 1.23, 0.1], [7.38, 12.84, 6.54], [10.81, 8.32, 0.09], [9.82, 13.6, 9.38]]}}, "density": {"method": "The volume that VASP's r²SCAN+rVV10 gave after the learned potential's quench.", "known_error": "It was about 4% under the measured density in 32 chalcogenide glasses and films.", "g_per_cm3": 4.35}, "thermal_conductivity": {"method": "Calculated by the harmonic theory of Allen and Feldman, in r²SCAN+rVV10 without spin, by our plane-wave PAW DFT code. That relaxed the cell's atoms again at its volume, to 0.003 eV/Å, and found its force constants by perturbation theory, at 300 eV and Γ. They were interpolated to 4×4×4 wavevectors, with the long-ranged forces of the Born charges. A mode's diffusivity sums its couplings to the others by the heat flux, and we gave that sum's delta function a Gaussian's standard deviation of 0.41 meV, which is four spacings of the lower half of the modes. The modes have Bose–Einstein statistics, and the structure is frozen at every temperature. Anharmonicity, the long free paths of sound waves, any electrons' heat and a film's interfaces are left out.", "known_error": "It usually reads low, and it failed its check on changes. For about 35 chalcogenide glasses and films at room temperature, it gave a median of about 0.75 of the measured value, and 0.6 to 1.15 for eight in ten. Most bulk selenides read about 0.7, as did Ge₂Sb₂Te₅, the best-measured film, while one laboratory's films and two Te-rich glasses mostly read high. It followed the changes among bulk Ge–Ga–Se glasses, but among like tellurides it did worse than assuming none. Other temperatures are unchecked, and many such glasses soften or crystallise below 600 K.", "at_300_k_w_per_m_k": 0.152, "along_x_y_and_z_at_300_k_w_per_m_k": [0.131, 0.172, 0.152], "by_temperature_w_per_m_k": {"100 K": 0.134, "150 K": 0.144, "200 K": 0.148, "250 K": 0.15, "300 K": 0.152, "400 K": 0.153, "500 K": 0.154, "600 K": 0.154}}, "dielectric_response": {"method": "Perturbation theory in r²SCAN+rVV10 by our DFT code, on one shifted k-point, with the ions' part from the harmonic modes at Γ. One soft mode can dominate that part in a cell.", "known_error": "These weren't checked against measurements, and defect levels in a quenched cell's gap can inflate them. In 99 chalcogenide cells the electronic constant was a median 6% above that of a method in VASP, and the static one 9%.", "electronic_dielectric_constant": 7.15, "static_dielectric_constant": 10.3, "mean_born_charges_e": {"As": 0.89, "Ge": 2.33, "Se": -1.34}}, "run_times": ["r²SCAN+rVV10 relaxation, perturbation theory with a field and Allen–Feldman sums in our DFT code (101 atoms): 1,002 s on 16 vCPUs (AMD EPYC)."]}